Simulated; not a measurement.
{"formula": "BaPtF", "space_group": "R-3m", "property": "elastic stiffness", "method": {"name": "r²SCAN, from the stresses under strains of about 1% with the atoms relaxed, at 0 K", "program": "dft", "known_error": "In our tests of r²SCAN on semiconductors and insulators without moments, the bulk modulus was typically 6% from the measured one (167 crystals), and the shear modulus 4%, mostly too high (57)."}, "notes": ["The constants are the independent ones, in Voigt's notation, with x along a and y in the plane of a and b.", "The first three moduli are a polycrystal's, as Hill's means of Reuss's and Voigt's bounds, and they give the sound speeds and the Debye temperature. The hydrostatic bulk modulus is a single crystal's, in the limit of zero pressure. The minimum conductivity is Cahill's estimate of what vibrations alone would carry in the same solid fully disordered, at high temperature, and isn't the crystal's.", "An elastically stable crystal can still have unstable vibrations.", "The values leave out spin–orbit coupling."], "caution": "The crystal's structure or ground state is in some doubt; see the notes after the results.", "structure": {"cell": {"a": 4.382, "c": 25.036}, "sites": [["Ba", "6c", 0, 0, 0.0934], ["Pt", "6c", 0, 0, 0.3346], ["F", "6c", 0, 0, 0.2007]], "relaxed_in": "r²SCAN", "starting_structure": "a calculated one from the Alexandria database"}, "values": {"bulk_modulus_GPa": 76.4, "shear_modulus_GPa": 29.0, "young_modulus_GPa": 77.2, "poisson_ratio": 0.33, "elastically_stable": true, "elastic_constants_GPa": {"C11": 141, "C12": 82.5, "C13": 35.8, "C33": 114, "C44": 21.7, "C14": 3.0}, "density_g_per_cm3": 8.41, "hydrostatic_bulk_modulus_GPa": 74.5, "bulk_modulus_bounds_GPa": [74.5, 78.3], "shear_modulus_bounds_GPa": [27.3, 30.7], "universal_anisotropy_index": 0.69, "bulk_over_shear_modulus": 2.63, "young_moduli_along_x_y_z_GPa": [89.9, 89.9, 103], "linear_compressibilities_along_x_y_z_per_TPa": [3.41, 3.41, 6.6], "longitudinal_sound_speed_km_per_s": 3.7, "transverse_sound_speed_km_per_s": 1.86, "mean_sound_speed_km_per_s": 2.08, "debye_temperature_K": 218, "minimum_lattice_thermal_conductivity_W_per_m_K": 0.51}, "ground_state": {"method": "r²SCAN", "program": "dft", "energy_above_hull_meV_per_atom": 66, "magnetic_order": "none"}, "notes_on_the_results": {"notes": ["The remaining notes are on the crystal's structure and ground state.", "In our tests on compounds of Rh, Ir, Pd, Pt or Au with oxygen or a halogen, so narrow a gap in r²SCAN was typically 45 to 65% narrower than HSE06's, which may itself be too wide."]}, "run_times": {"this_property": ["r²SCAN relaxation in a fixed cell for the elastic constants, 4 runs (6 atoms, 400 k-points): from 12 s to 14 s (both of those: 4 steps) on 16 vCPUs, summing to 51 s."]}}